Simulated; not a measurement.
{"formula": "Y5Sc4Al4", "space_group": "C2/m", "property": "magnetic moments under pressure", "method": {"name": "r²SCAN, from cells of slightly less and more volume with the shape and atoms relaxed, at 0 K", "program": "dft", "known_error": "In our tests of r²SCAN on three strongly magnetic metals, the net moment's fall with pressure was within 12% of the measured one in two of them, but three times too small in YFe₂, and in 29 crystals whose d ln m/d ln V was 1 or more, another meta-GGA found no magnetic order in half, and typically differed by a factor of two in the rest."}, "caution": "The crystal's structure or ground state is in some doubt; see the notes after the results.", "values": {"log_moment_slope_with_log_volume": 1.35, "hydrostatic_bulk_modulus_GPa": 58.3}, "structure": {"cell": {"a": 16.178, "b": 4.802, "c": 10.873, "beta": 128.58}, "sites": [["Y", "2a", 0, 0, 0], ["Y", "4i", 0.3085, 0, 0.9305], ["Y", "4i", 0.3979, 0, 0.6967], ["Sc", "4i", 0.1214, 0, 0.5278], ["Sc", "4i", 0.4012, 0, 0.3133], ["Al", "4i", 0.0756, 0, 0.8019], ["Al", "4i", 0.2287, 0, 0.3259]], "relaxed_in": "r²SCAN", "starting_structure": "a calculated one from the Alexandria database"}, "ground_state": {"method": "r²SCAN", "program": "dft", "energy_above_hull_meV_per_atom": 36, "magnetic_order": "antiferromagnetic"}, "notes_on_the_results": {"notes": ["With 2% less and more volume (steps of 0.02 in ln V), and the shape and atoms relaxed, in the same magnetic order, the pressure changes by +1.22 and −1.11 GPa, which is a bulk modulus of 58.3 GPa. Each 1% of volume changes a by 0.41%, b by 0.19% and c by 0.52%, and the angles too.", "The integral of the spin density's size, which is 0.24 μB per atom, changes by −2.17% when squeezed and by +3.25% when stretched, so d ln m/d ln V is 1.35.", "The remaining notes are on the crystal's structure and ground state.", "The crystal's relaxation began in space group I4/m with 13 atoms in the primitive cell, and didn't keep that symmetry.", "DFT often gives a metal weak moments that the real one lacks, so this one's may not be real.", "Against the structure on which the magnetic orders were first compared, the lowest one's relaxation strains the crystal by up to 10.1% and shifts atoms by up to 0.32 Å."]}, "run_times": {"this_property": ["r²SCAN relaxation in a fixed cell, 9 runs (26 atoms, 144 k-points, spin-polarised): from 2.5 min (2 steps) to 6.6 min (5 steps) on 16 vCPUs (AMD EPYC), summing to 42 min."]}}